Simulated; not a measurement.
{"formula": "CdZnSe2", "space_group": "P-4m2", "property": "point defect", "of": {"defect": "Dy on Cd's site"}, "method": {"name": "HSE06 supercell at one k-point, with the atoms held where r²SCAN+rVV10 left them after a search in PBEsol, and corrected for its size, with the 4f electrons of Dy held in the core, as many as Dy³⁺ has", "program": "VASP 6.6.1, with our DFT code for the band gap and the permittivities, and pydefect 0.10.1 for the correction", "known_error": "This sort of defect wasn't checked systematically, but donors' levels deeper than 0.1 eV were 0.3 eV from measured ones on average, and anion vacancies' 0.5 eV; any level at which the 4f shell of Dy gains or loses an electron is missing, and so is any charge that needs one."}, "notes": ["Charges from +1 to −1 were calculated, in a supercell of 48 atoms whose images lie 11.0 Å apart. There, at one mean-value k-point, away from Γ, VASP relaxed nine defect structures with PBEsol, and then, with r²SCAN+rVV10, the best at each charge that the defect held. A relaxation stops, often at its first step in the second functional, once it is predicted to gain under 4 meV more in the first or 8 meV in the second, and that gain is counted. One that runs out of steps may have up to 50 meV left. The size correction (after Kumagai and Oba) uses a static permittivity of 9.6 to 9.8 by axis.", "Only the nearest neighbours are listed, so longer bonds may be left out.", "A shallow level's depth isn't the hybrid's own, since the model takes its mass and permittivity from the study in r²SCAN.", "The remaining notes are on the crystal's structure and ground state.", "The gap in r²SCAN+rVV10 is typically 20 to 30% too narrow, by our tests."], "caution": "Some of these results are doubtful; see the notes after them.", "structure": {"cell": {"a": 4.125, "c": 5.939}, "sites": [["Cd", "1a", 0, 0, 0], ["Zn", "1c", 0.5, 0.5, 0.5], ["Se", "2g", 0, 0.5, 0.2739]], "relaxed_in": "r²SCAN+rVV10", "starting_structure": "a calculated one from the Materials Project"}, "values": {"host_band_gap_eV": 1.84, "stable_charges": [1, 0], "transition_levels": [{"charges": "+1/0", "above_valence_band_eV": 1.82, "below_conduction_band_eV": 0.02, "kind": "shallow donor"}]}, "ground_state": {"method": "r²SCAN+rVV10", "program": "our DFT code", "energy_above_hull_meV_per_atom": 14, "magnetic_order": "none"}, "notes_on_the_results": {"notes": ["VASP then ran HSE06 on two of the defect's structures and on the perfect cell, with the atoms held. Those are the states that were stable in r²SCAN or might become so, and the hybrid hasn't tested any other charge. The valence-band top is the perfect cell's highest level, moved by r²SCAN's step from its k-point to the true top, and the gap of 1.8 eV is HSE06's by our DFT code.", "As the Fermi level rises through the gap, the defect's charge goes from +1 to 0. (+1/0) is shallow: no deeper state of its electron was found, and a hydrogen-like model with a calculated band mass of 0.12 free-electron masses binds it by roughly 0.018 eV. No negative state was found to be stable in the gap.", "Counting from the valence-band top, the study from r²SCAN+rVV10's energies, in the same gap, has (+1/0) shallow, about 0.018 eV from the conduction-band bottom by a hydrogen-like model.", "At a charge of +1, it has 4 Se at 2.71 Å, where Cd had 4 Se at 2.63 Å.", "In HSE06 some of the charge is in a band at a charge of 0, so that state is left out.", "The 4f electrons of Dy are held in the core, so any band edge, level or trapping that they would bring is left out. At a charge of −1 the extra electrons spread widely from each of the search's usual starting structures that settled in PBEsol, whose conduction band lies too low. So four distorted starting structures were relaxed again at a k-point where that band lies 0.67 eV higher. The lowest structure that kept those electrons localised was relaxed in r²SCAN+rVV10 at the usual k-point, and kept them there too.", "These further numbers aren't settled. A state at a charge of 0 isn't counted, since some of the charge is in a band. If it is counted, then by HSE06's own states, at +1 and 0, (+1/0) lies 0.94 eV inside the conduction band. The energy of so spread an electron depends on the cell. At its one k-point, the perfect crystal's lowest empty level lies 1.23 eV above the conduction-band bottom, and the electron gains up to 0.11 eV by exchange with itself.", "The remaining notes are on the crystal's structure and ground state.", "Another structure of this formula, one built by analogy in space group I-42d, lies 10 meV per atom below the crystal."]}, "run_times": {"this_property": ["Our DFT code, r²SCAN single point, 2 runs (4 atoms): 8 s (96 k-points) and 8 s (392 k-points) on 4 vCPUs (AMD EPYC).", "Our DFT code, r²SCAN single point with band energies, 3 runs (4 atoms): from 6 s (96 k-points, bands at 3 k-points) to 13 s (245 k-points, bands at 4 k-points) on 4 vCPUs, summing to 28 s.", "Our DFT code, HSE06 single point (4 atoms, 245 k-points): 20 s on 16 vCPUs (AMD EPYC).", "Our DFT code, r²SCAN DFPT Γ-point phonons, permittivity and Born charges with their ground state (4 atoms, 216 k-points, 1,000-point k-mesh for the density and further k-points of its own for the field's response): 3.3 min on 4 vCPUs (Intel Xeon).", "pydefect, finite-size charge corrections, 10 runs: 2 to 3 s each on 4 vCPUs (AMD EPYC), summing to 23 s.", "Its runs, timed or not, include those on the perfect crystal, and the semilocal search for the defect's structures."]}}